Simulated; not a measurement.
{"formula": "NaGd(NH2)4", "space_group": "C2/c", "property": "Mössbauer parameters", "of": {"nucleus": "155Gd"}, "method": {"name": "r²SCAN", "program": "dft", "known_error": "In our tests its isomer shifts missed 17 measured ones by 0.02 mm/s on average, of a range of 0.7."}, "notes": ["The parameters are for atoms at rest. Velocities are for the γ ray of 86.5 keV. The coupling is eQVzz, for the ground level's tabulated quadrupole moment Q of +1270 mb (Stone, IAEA, INDC(NDS)-0833, 2021).", "The isomer shift is against a source in SmPd₃, from the density at the nucleus by a straight line that is fitted to the measured shifts of 17 sites. Thirteen of those sites are in closely related silicides, and none is in an oxide. In our tests on three metals, Vzz was 0.4 to 1.6 times the measured one.", "Spin–orbit coupling is left out, which can move the gradients at and beside Gd. In our tests it moved some heavy elements' by next to nothing, and Bi's in Bi₂Se₃ by over half.", "The gradients are those of the magnetic state, whose order, uneven filling of the orbitals or slight distortion can give a site a gradient or an asymmetry that the structure's symmetry forbids.", "Where the asymmetry is near 1, the signs and Vzz's axis say little.", "The remaining notes are on the crystal's structure and ground state.", "The gap in r²SCAN is typically 20 to 30% too narrow, by our tests.", "r²SCAN can choose the wrong magnetic order, or give one to a crystal that really has none."], "values": {"sites": {"Gd": {"isomer_shift_mm_per_s": 0.4, "quadrupole_coupling_mm_per_s": -2.86, "Vzz_1e21_V_per_m2": -6.49, "asymmetry": 0.95, "Vzz_axis": "at 65° to its shortest bond (to N)"}}}, "structure": {"cell": {"a": 7.074, "b": 15.549, "c": 6.017, "beta": 123.45}, "sites": [["Na", "4e", 0, 0.0446, 0.25], ["Gd", "4e", 0, 0.816, 0.25], ["N", "8f", 0.2331, 0.0755, 0.7394], ["N", "8f", 0.2477, 0.3052, 0.7679], ["H", "8f", 0.1286, 0.3507, 0.6547], ["H", "8f", 0.1598, 0.4537, 0.0813], ["H", "8f", 0.1615, 0.4069, 0.3183], ["H", "8f", 0.1898, 0.2137, 0.3415]], "relaxed_in": "r²SCAN", "starting_structure": "a guess, made by putting other elements into another crystal's structure, and relaxing or resizing it with learned potentials"}, "ground_state": {"method": "r²SCAN", "program": "dft", "energy_above_hull_meV_per_atom": 0, "magnetic_order": "antiferromagnetic"}, "notes_on_the_results": {"notes": ["No hyperfine field is given, since in our tests at Eu and Gd its contact part was 3 to 8 times the whole measured field."]}, "run_times": {"this_property": ["r²SCAN single point with electric field gradients (28 atoms, 144 k-points, spin-polarised): 81 s on 16 vCPUs (Intel Xeon)."]}}